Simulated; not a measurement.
{"title": "Rh dissolved in RuAl", "series": ["Guests in RuAl, on the Al site", "Guests in RuAl, on the Ru site", "Rh in intermetallic compounds, on a host atom's site"], "method": "Plane-wave PAW DFT in our DFT code, in a neutral periodic cell of the ideal crystal, of fixed size, at 0 K, with no zero-point energy or spin–orbit coupling. The learned potential PET-MAD-S 1.6 proposed starting structures, and gives none of the values. r²SCAN relaxed them with quicker settings: a 2×2×2 k-mesh, a smearing of 0.2 eV, coarser grids, larger cores for a host's late metals, and plane waves that fade out around 390 eV. r²SCAN's energies are single points at those structures, on a 5×5×5 mesh (interpolated from a coarser one) with that cutoff at 450 eV and a search for lower electronic and magnetic states, and are extrapolated from a smearing of 0.1 eV to none. PBEsol, RPBE and optB86b-vdW gave single points on the coarse mesh, with spin only where r²SCAN has moments and with those structures stretched to each one's own lattice, and take r²SCAN's correction for the mesh.", "definitions": "A solution energy is that of putting one guest atom in the crystal, and is positive where that costs energy. The guest comes from face-centred cubic Rh. A removed host atom goes to a reservoir at either of two limits. Each is where the host meets that pure element (hexagonal close-packed Ru; face-centred cubic Al) or, if that comes first, where the other element's vacancies cost nothing. Each method has its own limits, which are named as in r²SCAN. These are outer bounds, which ignore antisites, the host's other compounds and any that the guest would form. A relaxation volume is by how much the defect would swell a free crystal, from the cell's pressure. The strain energy is roughly what that swelling would take off the solution energy, and hasn't been taken off. A route's highest saddle includes the making of any vacancy, and so is its activation energy in equilibrium, along its easiest direction. Routes and sites that aren't listed aren't compared, and may be lower.", "known_errors": "These solution energies haven't been checked against measurements. In compounds, activation energies were on average 51% off the measured ones, and 9 of 10 were too high. That misses our mark for the values. In tests, a final mesh 1.6 times as dense moved 9 solution energies by 0.03 eV on average (0.9% of their size, and 0.06 eV at most). Cells of twice the size moved 15 solution energies by 0.05 eV on average (1.4% of their size, and 0.19 eV at most). VASP in our DFT code's place moved 9 solution energies by 0.01 eV on average (0.3% of their size, and 0.03 eV at most).", "doubts": ["Some of these results are doubtful; see the notes after them."], "host": {"name": "RuAl", "structure": "CsCl type", "space_group": "Pm-3m (221)", "r²SCAN lattice constants, Å": [2.983, 2.983, 2.983], "r²SCAN bulk modulus, GPa": 220, "supercell": "108 sites, at least 12.66 Å from their images", "formation energy, eV per atom": {"r²SCAN": -0.71, "PBEsol": -0.63, "RPBE": -0.63, "optB86b-vdW": -0.63}, "r²SCAN mean Bader charges, e": {"Ru": -2.12, "Al": 2.12}, "r²SCAN chemical potentials, in eV from the pure elements'": {"Ru-rich": {"Ru": 0.0, "Al": -1.42}, "Al-rich": {"Ru": -1.42, "Al": 0.0}}}, "sites": {"on the Ru site": {"solution energy, eV": {"against pure Ru": {"r²SCAN": -1.08, "PBEsol": -1.05, "RPBE": -1.0, "optB86b-vdW": -1.02}, "Ru-rich": {"r²SCAN": -1.08, "PBEsol": -1.05, "RPBE": -1.0, "optB86b-vdW": -1.02}, "Al-rich": {"r²SCAN": -2.5, "PBEsol": -2.3, "RPBE": -2.26, "optB86b-vdW": -2.28}}, "agreement": "r²SCAN, PBEsol, RPBE and optB86b-vdW put its value against pure Ru from -1.08 to -1.00 eV, a spread of 7% of r²SCAN's value.", "in r²SCAN": {"guest's nearest atoms' distances, Å": {"Al": [2.59, 2.59, 2.59, 2.59, 2.59, 2.59, 2.59, 2.59], "Ru": [2.98, 2.98, 2.98, 2.98, 2.98, 2.98]}, "guest's Bader charge, e": -2.02, "guest's Bader volume, Å³": 21.3, "guest's moment, μB": 0.0, "relaxation volume, Å³": -0.2, "those distances in the perfect crystal, Å": {"Al": [2.58, 2.58, 2.58, 2.58, 2.58, 2.58, 2.58, 2.58], "Ru": [2.98, 2.98, 2.98, 2.98, 2.98, 2.98]}, "guest's distance from the site, Å": 0.0, "largest move of a host atom, Å": 0.01, "strain energy of the fixed cell, eV": 0.0, "atoms around the guest (x y z from it, Å)": "Al 1.50 1.50 1.50; Al -1.50 1.50 -1.49; Al 1.50 -1.50 -1.49; Al -1.50 -1.50 -1.49; Al -1.50 1.50 1.50; Al 1.50 1.50 -1.50; Al -1.50 -1.50 1.50; Al 1.50 -1.50 1.50; Ru 0.00 0.00 -2.98; Ru -2.98 0.00 0.00; Ru 0.00 2.98 0.00; Ru 2.98 0.00 0.00; Ru 0.00 0.00 2.98; Ru 0.00 -2.98 0.00"}}, "on the Al site": {"solution energy, eV": {"against pure Al": {"r²SCAN": 2.31, "PBEsol": 2.2, "RPBE": 2.11, "optB86b-vdW": 2.17}, "Ru-rich": {"r²SCAN": 0.88, "PBEsol": 0.94, "RPBE": 0.84, "optB86b-vdW": 0.91}, "Al-rich": {"r²SCAN": 2.31, "PBEsol": 2.2, "RPBE": 2.11, "optB86b-vdW": 2.17}}, "agreement": "r²SCAN, PBEsol, RPBE and optB86b-vdW put its value against pure Al from 2.11 to 2.31 eV, a spread of 9% of r²SCAN's value.", "in r²SCAN": {"guest's nearest atoms' distances, Å": {"Ru": [2.6, 2.6, 2.6, 2.6, 2.6, 2.6, 2.6, 2.6], "Al": [2.98, 2.98, 2.98, 2.98, 2.98, 2.98]}, "guest's Bader charge, e": -0.25, "guest's Bader volume, Å³": 14.2, "guest's moment, μB": 0.43, "relaxation volume, Å³": 2.0, "those distances in the perfect crystal, Å": {"Ru": [2.58, 2.58, 2.58, 2.58, 2.58, 2.58, 2.58, 2.58], "Al": [2.98, 2.98, 2.98, 2.98, 2.98, 2.98]}, "guest's distance from the site, Å": 0.0, "largest move of a host atom, Å": 0.03, "strain energy of the fixed cell, eV": 0.0, "atoms around the guest (x y z from it, Å)": "Ru -1.50 -1.50 -1.50; Ru 1.50 -1.50 1.50; Ru 1.50 1.50 -1.50; Ru 1.50 -1.50 -1.50; Ru -1.50 1.50 1.50; Ru -1.50 -1.50 1.50; Ru -1.50 1.50 -1.50; Ru 1.50 1.50 1.50; Al 0.00 -2.98 0.00; Al -2.98 0.00 0.00; Al 2.98 0.00 0.00; Al 0.00 0.00 -2.98; Al 0.00 0.00 2.98; Al 0.00 2.98 0.00"}}}, "compared": {"Ru-rich": {"lowest of these sites": {"r²SCAN": "Ru site", "PBEsol": "Ru site", "RPBE": "Ru site", "optB86b-vdW": "Ru site"}, "each route's highest saddle over the guest on its lowest site, eV": {"by Ru vacancies": {"r²SCAN": 3.9, "PBEsol": 4.08, "RPBE": 3.66, "optB86b-vdW": 3.83}, "by Al vacancies": {"r²SCAN": 7.28, "PBEsol": 7.6, "RPBE": 6.76, "optB86b-vdW": 7.24}}, "lowest of these routes": {"r²SCAN": "by Ru vacancies", "PBEsol": "by Ru vacancies", "RPBE": "by Ru vacancies", "optB86b-vdW": "by Ru vacancies"}}, "Al-rich": {"lowest of these sites": {"r²SCAN": "Ru site", "PBEsol": "Ru site", "RPBE": "Ru site", "optB86b-vdW": "Ru site"}, "each route's highest saddle over the guest on its lowest site, eV": {"by Ru vacancies": {"r²SCAN": 2.48, "PBEsol": 2.83, "RPBE": 2.39, "optB86b-vdW": 2.57}, "by Al vacancies": {"r²SCAN": 11.55, "PBEsol": 11.36, "RPBE": 10.57, "optB86b-vdW": 11.01}}, "lowest of these routes": {"r²SCAN": "by Ru vacancies", "PBEsol": "by Ru vacancies", "RPBE": "by Ru vacancies", "optB86b-vdW": "by Ru vacancies"}}}, "notes_on_the_results": {"doubts": ["The route by Al vacancies has doubts, which its own record lists."]}, "run_times": ["r²SCAN relaxation of the perfect supercell, in our DFT code (108 atoms): 33 s on 16 vCPUs (AMD EPYC).", "r²SCAN single points at the full cutoff, on the fine mesh with a search for lower electronic states, and on the coarse mesh, in our DFT code, 3 runs (108 atoms): 670 to 1,228 s each on 16 vCPUs (AMD EPYC).", "single points in PBEsol, RPBE, optB86b-vdW, in our DFT code, 3 runs (108 atoms): 70 to 1,607 s each on 8 vCPUs (AMD EPYC, Intel Xeon).", "relaxations of a reference crystal or molecule in each functional, in our DFT code, 8 runs (1 to 2 atoms): 5 to 14 s each on 8 vCPUs (AMD EPYC).", "a search for single sites' forms with the learned potential PET-MAD-S 1.6, which only proposes structures, 2 runs (108 atoms): 74 to 88 s each on 4 vCPUs (AMD EPYC).", "r²SCAN relaxations of one site, in our DFT code, 2 runs (108 atoms): 136 to 180 s each on 8 vCPUs (AMD EPYC, Intel Xeon)."]}